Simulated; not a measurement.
{"formula": "Ni3GeTe2", "space_group": "P6_3/mmc", "property": "relaxed structure and formation energy", "method": {"name": "r²SCAN+rVV10", "program": "dft", "known_error": "On layered crystals in our tests, it missed measured formation enthalpies by 0.08 eV per atom and volumes by 1.9% on average. Its competing phases and elements may have used any of our builds. Put on one zero, their energies agreed within 0.13 meV per atom in nine of ten, but about one magnetic run in fifty ended in another state."}, "notes": ["A learned potential took the relaxation's first steps, and DFT finished it. No distortion of lower symmetry was looked for, except any that an order of spins or orbitals brings, so the crystal may be unstable against one.", "The values with spin–orbit coupling rest on a further run, with no atom moved. All the others leave it out.", "The hull is built from a list of measured and predicted phases of these elements, in the same method. Most of those were relaxed by a learned potential and then loosely by DFT, which in a few left the potential's cell as it was.", "In our tests the cohesive energies of 22 transition metals missed by 0.4 eV per atom on average, and a compound carries its elements' errors in proportion.", "The states at the Fermi level are averaged over about 0.1 eV.", "A label such as Ni1 counts that element's sites, in the structure's order.", "The formation energy is relative to ferromagnetic fcc Ni, diamond Ge and trigonal Te.", "Our list of phases has no other structure of this formula, so none was compared."], "values": {"formation_energy_eV_per_atom": -0.258, "energy_above_hull_meV_per_atom": 6, "cohesive_energy_eV_per_atom": 4.22, "band_gap_eV": 0.0, "states_at_fermi_level_per_eV_per_atom": 0.56, "unenhanced_sommerfeld_coefficient_mJ_per_K2_per_mol_of_atoms": 1.33, "density_g_per_cm3": 7.7, "volume_Å3_per_atom": 18.11, "magnetic_order": "none", "formation_energy_with_spin_orbit_eV_per_atom": -0.254, "band_gap_with_spin_orbit_eV": 0.0, "states_at_fermi_level_with_spin_orbit_per_eV_per_atom": 0.57, "dimensions_of_bonding": 2, "is_polar": false, "nearest_neighbours_Å": {"Ni–Ge": 2.25, "Ni–Te": 2.57}, "neighbours": {"Ni1": "3 Ge at 2.25 Å, 2 Te at 2.57 Å and 6 Ni at 2.62 Å", "Ni2": "3 Te at 2.57 Å, 4 Ni (3 at 2.62 and 1 at 2.67 Å) and 3 Ge at 2.62 Å", "Ge": "9 Ni (3 at 2.25 and 6 at 2.62 Å)", "Te": "4 Ni at 2.57 Å"}, "shortest_distances_of_other_pairs_Å": {"Ge–Ge": 3.9}, "lowest_mixture_of_other_formulas": [{"formula": "NiTe2", "space_group": "P-3m1", "share_of_atoms": 0.429, "formation_energy_eV_per_atom": -0.245, "structure_is_from": "the Materials Project"}, {"formula": "Ni5Ge3", "space_group": "C2/c", "share_of_atoms": 0.381, "formation_energy_eV_per_atom": -0.289, "structure_is_from": "the Materials Project"}, {"formula": "Ni5GeTe2", "space_group": "I4/mmm", "share_of_atoms": 0.191, "formation_energy_eV_per_atom": -0.255, "structure_is_by_analogy": true}], "energy_above_that_mixture_meV_per_atom": 6}, "measured": ["Measured: density 7.89 g/cm³ (hexagonal, X-ray density)."], "structure": {"cell": {"a": 3.902, "c": 16.48}, "sites": [["Ni", "2c", "1/3", "2/3", 0.25], ["Ni", "4e", 0, 0, 0.1689], ["Ge", "2d", "1/3", "2/3", 0.75], ["Te", "4f", "1/3", "2/3", 0.0942]], "relaxed_in": "r²SCAN+rVV10", "before_relaxation": {"source": "a calculated one from the Open Quantum Materials Database", "space_group": "P6_3/mmc", "cell": {"a": 3.959, "c": 16.393}, "sites": [["Ni", "2c", "1/3", "2/3", 0.25], ["Ni", "4e", 0, 0, 0.1672], ["Ge", "2d", "1/3", "2/3", 0.75], ["Te", "4f", "1/3", "2/3", 0.0919]]}}, "notes_on_the_results": {"notes": ["Through its 2 Te, Ni1 shares corners with 6 Ni (Ni–Te–Ni 61°). Through its 3 Te, Ni2 shares corners with 9 Ni (Ni–Te–Ni 61 to 99°). That count leaves out Ge.", "The strongest bonds, judged by their lengths, form layers, and the shortest contact between those is Te–Te at 3.84 Å.", "The relaxed crystal is itself among the listed phases, one from OQMD.", "No lower state came from starting with parallel or opposed spins."]}, "run_times": {"relaxation_and_ground_state": ["The learned potential PET-OMat, first guess at the structure, which DFT may not use (12 atoms): 12 s on 4 vCPUs (AMD EPYC).", "r²SCAN+rVV10 single point, 11 runs: from 7 s (12 atoms, 243 k-points, light settings) to 8.3 min (24 atoms, 150 k-points, spin-polarised, light settings) on 4 vCPUs, summing to 13 min.", "r²SCAN+rVV10 relaxation, 2 runs (12 atoms): 23 s (507 k-points, 5 steps) and 28 s (300 k-points, 6 steps) on 4 vCPUs.", "r²SCAN+rVV10 single point with band energies (12 atoms, 300 k-points, bands at 114 k-points): 38 s on 4 vCPUs (Intel Xeon 6975P-C).", "r²SCAN+rVV10 single point with density of states (12 atoms, 128 k-points, 1,024-point k-mesh for the density of states): 18 s on 4 vCPUs (Intel Xeon 6975P-C).", "r²SCAN+rVV10+SOC single point with density of states (12 atoms, 128 k-points, 1,024-point k-mesh for the density of states): 2.0 min on 4 vCPUs (Intel Xeon Platinum 8259CL).", "Together these used 69 vCPU-minutes."]}}